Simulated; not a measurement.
{"material": "Au₃In₂ with Pb on 2 of 8 In sites", "family": "alloyed compounds of solder joints and wire bonds", "design": {"compound": "Au3In2", "pad_additive": "none", "pad_percent": 10, "solder_additive": "Pb", "solder_percent": 20}, "formula": "Au6In3Pb", "started_from": "a structure of the plain compound from a list of calculated crystals, which a learned potential may have relaxed", "space_group_of_that_start": "P-3m1", "method": "r²SCAN, at 0 K, with the cell and atoms relaxed and without spin–orbit coupling", "check_against_measurements": {"summary": "For plain compounds the change of volume passed its check against diffraction, where differences between two missed by 1.6 percentage points (root mean square, 106 crystals), or 2.1 for those of Fe and Co (19). So did an additive's effect on it in alloys without Fe or Co, missing by 0.8 in 10 series. The heat was compared with calorimetry on 52 crystals, and on 11 additions, whose effects it missed by 3.7 kJ for each mole of atoms, against a bar of 2.5, and the energy above rivals is unchecked.", "properties": {"change of volume": {"bar": "missed, with an error in an additive's effect of 1.01 percentage points in alloys with Fe or Co, the only ones that missed, against a bar of 1 and 1.7 for predicting no change", "least_change_taken_as_resolved": "2.2 percentage points"}, "heat of reaction": {"bar": "missed, with an error in a change of 11 kJ for each mole of atoms, against a bar of 8 and 27 for predicting no change", "least_change_taken_as_resolved": "11.1 kJ/mol of atoms"}}}, "warnings": "The compound is in the lowest of the ordered structures that were tried, which isn't always the one that is known, and it may form only when hot or under pressure. Most measured compounds of Cu, Ni, Fe and Co give out more heat than is calculated, so a positive heat needn't mean that one doesn't form. The rivals are the elements and a list of binary compounds, calculated in the same way, with no solid solutions or ternary compounds. Phonons aren't tested.", "volume_change_on_forming_from_the_solid_elements_percent": 1.7, "heat_of_formation_kJ_per_mole_of_atoms": -16.22, "energy_above_its_rivals_kJ_per_mole_of_atoms": 0.99, "rivals_lowest_mixture_by_shares_of_the_atoms": {"Au2Pb": 0.2, "Au3In2": 0.75, "AuPb2": 0.05}, "largest_move_of_an_atom_on_relaxing_angstrom": 0.52, "largest_strain_of_the_cells_shape_percent": 4.4, "passes_the_test_of_stability": true, "test_of_stability": "On relaxing, no atom moves by over 0.6 Å and the cell's shape strains by at most 12%. The crystal also lies at most 5 kJ for each mole of atoms above its rivals, or, if the compound without additives already lies above its own rivals, at most 5 kJ more than that.", "volume_cubic_angstrom_per_atom": 21.887, "density_g_per_cm3": 13.151, "structure_before_relaxing": {"cell_angstrom": [[7.467, 0.0, 0.0], [-1.5822, 7.2974, 0.0], [-2.9424, -3.6487, 8.1187]], "symbols": ["In", "In", "Au", "Au", "Au", "In", "In", "Au", "Au", "Au", "In", "Pb", "Au", "Au", "Au", "Pb", "In", "Au", "Au", "Au"], "fractional_positions": [[0.07812, 0.75521, 0.58333], [0.42188, 0.74479, 0.91667], [0.32113, 0.5122, 0.58333], [0.17887, 0.9878, 0.91667], [0.75, 0.75, 0.75], [0.57812, 0.25521, 0.08333], [0.92188, 0.24479, 0.41667], [0.82113, 0.0122, 0.08333], [0.67887, 0.4878, 0.41667], [0.25, 0.25, 0.25], [0.57812, 0.25521, 0.58333], [0.92188, 0.24479, 0.91667], [0.82113, 0.0122, 0.58333], [0.67887, 0.4878, 0.91667], [0.25, 0.25, 0.75], [0.07812, 0.75521, 0.08333], [0.42188, 0.74479, 0.41667], [0.32113, 0.5122, 0.08333], [0.17887, 0.9878, 0.41667], [0.75, 0.75, 0.25]]}, "structure_after_relaxing": {"cell_angstrom": [[7.4842, -0.0179, -0.0636], [-1.6033, 7.0589, -0.2172], [-3.0033, -3.7659, 8.4394]], "symbols": ["In", "In", "Au", "Au", "Au", "In", "In", "Au", "Au", "Au", "In", "Pb", "Au", "Au", "Au", "Pb", "In", "Au", "Au", "Au"], "fractional_positions": [[0.08995, 0.76601, 0.55014], [0.40824, 0.73032, 0.86793], [0.30683, 0.50124, 0.53451], [0.20224, 1.00311, 0.87476], [0.73677, 0.74897, 0.77691], [0.59176, 0.26968, 0.13207], [0.91005, 0.23399, 0.44986], [0.79776, -0.00311, 0.12524], [0.69317, 0.49876, 0.46549], [0.26323, 0.25103, 0.22309], [0.5883, 0.26732, 0.62625], [0.91169, 0.22966, 0.9492], [0.80762, -0.00404, 0.60885], [0.66696, 0.4957, 0.95331], [0.24093, 0.25893, 0.71479], [0.08831, 0.77034, 0.0508], [0.4117, 0.73268, 0.37375], [0.33304, 0.5043, 0.04669], [0.19238, 1.00404, 0.39115], [0.75907, 0.74107, 0.28521]]}, "additives_sites": "One ordered arrangement, the lowest that the learned potential PET-MAD found on relaxing candidates. It also gave the starting volume.", "unused_percentage": "Where the design's additive is \"none\", nothing is added, and the percentage beside it has no effect.", "run_times": ["search of arrangements with the learned potential PET-MAD (20 atoms): 31 s on 16 vCPUs (Intel Xeon).", "r²SCAN relaxation of the cell, 2 runs (20 atoms): 1,384 to 2,324 s each on 16 vCPUs (Intel Xeon).", "r²SCAN bands in the DFT code (20 atoms): 67 s on 16 vCPUs (AMD EPYC)."]}